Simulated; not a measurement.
{"formula": "Sr2Mg6Ga3", "space_group": "P-62m", "property": "electric field gradients and quadrupole couplings", "method": {"name": "r²SCAN", "program": "dft", "known_error": "In our tests on 74 crystals, 83 quadrupole couplings of various elements lay typically 10% from the measured ones, and within 25% four times in five, though small ones can be far off."}, "notes": ["The gradients are for atoms at rest. Vzz is the tensor's principal value of largest size. A coupling is the size of eQVzz/h, for the isotope's tabulated quadrupole moment Q (Stone, IAEA, INDC(NDS)-0833, 2021). A site's number counts its element's sites in the structure's order."], "caution": "Some of these results are doubtful; see the notes after them.", "structure": {"cell": {"a": 8.435, "c": 4.611}, "sites": [["Sr", "2c", "1/3", "2/3", 0], ["Mg", "3f", 0.2079, 0, 0], ["Mg", "3g", 0.7098, 0, 0.5], ["Ga", "3g", 0.3769, 0, 0.5]], "relaxed_in": "r²SCAN", "starting_structure": "a calculated one from the Alexandria database"}, "values": {"sites": {"Sr": {"Vzz_1e21_V_per_m2": -0.51, "asymmetry": 0.0, "isotope": "87Sr", "quadrupole_coupling_size_MHz": 3.78, "highest_NQR_line_MHz": 0.631}, "Mg1": {"Vzz_1e21_V_per_m2": -1.05, "asymmetry": 0.55, "isotope": "25Mg", "quadrupole_coupling_size_MHz": 5.03, "highest_NQR_line_MHz": 1.43}, "Mg2": {"Vzz_1e21_V_per_m2": -1.28, "asymmetry": 0.51, "isotope": "25Mg", "quadrupole_coupling_size_MHz": 6.16, "highest_NQR_line_MHz": 1.76}, "Ga": {"Vzz_1e21_V_per_m2": -2.56, "asymmetry": 0.76, "Vzz_axis": "along c", "isotope": "69Ga", "quadrupole_coupling_size_MHz": 10.6, "highest_NQR_line_MHz": 5.79}}}, "ground_state": {"method": "r²SCAN", "program": "dft", "energy_above_hull_meV_per_atom": 71, "magnetic_order": "none"}, "notes_on_the_results": {"notes": ["At Ga, a coarser mesh of k-points changes the gradient by 19%.", "By Löwdin's projections, Ga's p orbital along the axis of Vzz holds 1.14 electrons, and the two across it 1.09 each on average. These counts move charge from anions to cations, so they compare only between sites with like neighbours, and to about 0.03 electron. In our tests an imbalance of under 0.2 electron followed the gradient poorly.", "At Sr, Mg1 and Mg2, a coarser mesh of k-points may change the gradient by up to a quarter, or by 0.04 × 10²¹ V/m² where it is small."]}, "run_times": {"this_property": ["r²SCAN single point with electric field gradients (11 atoms, 896 k-points): 11 s on 16 vCPUs (AMD EPYC).", "r²SCAN single point with electric field gradients (11 atoms, 396 k-points): 31 s on 4 vCPUs (AMD EPYC).", "r²SCAN single point (11 atoms, 396 k-points): 28 s on 4 vCPUs (AMD EPYC).", "Together these used 6.9 vCPU-minutes."]}}